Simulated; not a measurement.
{"formula": "Ca4InGa2", "space_group": "R-3m", "property": "relaxed structure and formation energy", "method": {"name": "r²SCAN", "program": "dft", "known_error": "On alloys and other crystals with few anions or none in our tests, it missed measured formation enthalpies by 0.05 eV per atom and volumes by 1.5% on average. Its competing phases and elements may have used any of our builds. Put on one zero, their energies agreed within 0.13 meV per atom in nine of ten, but about one magnetic run in fifty ended in another state."}, "notes": ["A learned potential took the relaxation's first steps, and DFT finished it. No distortion of lower symmetry was looked for, except any that an order of spins or orbitals brings, so the crystal may be unstable against one.", "The hull is built from a list of measured and predicted phases of these elements, in the same method. Most of those were relaxed by a learned potential and then loosely by DFT, which in a few left the potential's cell as it was.", "The states at the Fermi level are averaged over about 0.1 eV.", "A label such as Ca1 counts that element's sites, in the structure's order.", "The formation energy is relative to fcc Ca, tetragonal In and α-Ga.", "Our list of phases has no other structure of this formula, so none was compared."], "structure": {"cell": {"a": 5.221, "c": 25.557}, "sites": [["Ca", "6c", 0, 0, 0.1275], ["Ca", "6c", 0, 0, 0.379], ["In", "3a", 0, 0, 0], ["Ga", "6c", 0, 0, 0.2524]], "relaxed_in": "r²SCAN", "before_relaxation": {"source": "a calculated one from the Alexandria database", "space_group": "R-3m", "cell": {"a": 5.244, "c": 25.705}, "sites": [["Ca", "6c", 0, 0, 0.1279], ["Ca", "6c", 0, 0, 0.3797], ["In", "3a", 0, 0, 0], ["Ga", "6c", 0, 0, 0.253]]}}, "values": {"formation_energy_eV_per_atom": -0.42, "energy_above_hull_meV_per_atom": 92, "cohesive_energy_eV_per_atom": 2.76, "band_gap_eV": 0.0, "states_at_fermi_level_per_eV_per_atom": 0.42, "unenhanced_sommerfeld_coefficient_mJ_per_K2_per_mol_of_atoms": 1.0, "density_g_per_cm3": 3.42, "volume_Å3_per_atom": 28.73, "magnetic_order": "none", "dimensions_of_bonding": 3, "is_polar": false, "nearest_neighbours_Å": {"Ca–Ga": 3.15, "Ca–In": 3.23}, "neighbours": {"Ca1": "4 Ga (1 at 3.19 and 3 at 3.24 Å), 1 In at 3.26 Å and 6 Ca (3 at 3.62 and 3 at 3.67 Å)", "Ca2": "4 Ga (3 at 3.15 and 1 at 3.24 Å), 3 In at 3.23 Å and 3 Ca at 3.67 Å", "In": "8 Ca (6 at 3.23 and 2 at 3.26 Å)", "Ga": "8 Ca (3 at 3.15, 1 at 3.19 and 4 at 3.24 Å)"}, "shortest_distances_of_other_pairs_Å": {"In–Ga": 3.66}, "lowest_mixture_of_other_formulas": [{"formula": "Ca5InGa2", "space_group": "I4/mcm", "share_of_atoms": 0.476, "formation_energy_eV_per_atom": -0.48, "structure_is_from": "Alexandria"}, {"formula": "Ca8Ga7", "space_group": "P2_13", "share_of_atoms": 0.357, "formation_energy_eV_per_atom": -0.519, "structure_is_by_analogy": true}, {"formula": "CaIn", "space_group": "I4/mmm", "share_of_atoms": 0.167, "formation_energy_eV_per_atom": -0.586, "structure_is_from": "the Materials Project"}], "energy_above_that_mixture_meV_per_atom": 92}, "notes_on_the_results": {"notes": ["No lower state came from starting with parallel or opposed spins."]}, "run_times": {"relaxation_and_ground_state": ["The learned potential PET-MAD, first guess at the structure, which DFT may not use (7 atoms): 13 s on 4 vCPUs (AMD EPYC).", "r²SCAN single point, 9 runs: from 10 s (7 atoms, 196 k-points, light settings) to 22 s (14 atoms, 98 k-points, spin-polarised, light settings) on 4 vCPUs (Intel Xeon), summing to 2.3 min.", "r²SCAN single point, 2 runs (14 atoms, 100 k-points, spin-polarised, light settings): 10 to 11 s each on 16 vCPUs (AMD EPYC).", "r²SCAN relaxation (7 atoms, 196 k-points, 4 steps): 16 s on 4 vCPUs (Intel Xeon).", "r²SCAN single point with band energies (7 atoms, 256 k-points, bands at 150 k-points): 7 s on 16 vCPUs (AMD EPYC).", "Together these used 19 vCPU-minutes."]}}